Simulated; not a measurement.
{"formula": "Cd3P2", "space_group": "P4_2/nmc", "property": "relaxed structure and ground state", "method": {"name": "MS2", "program": "VASP 6.6.1", "in_general": "The crystal is relaxed with density functional theory in VASP, a plane-wave PAW code, using MS2, a meta-GGA functional, with spin. DFT starts from a learned potential's guess (PET-MAD or PET-OMat) where that lies near the starting structure, and from the starting structure too where the guess goes far. A few collinear magnetic orders are tried wherever a moment survives, and the relaxation keeps the starting symmetry unless such an order lowers it. All this is at 0 K, for perfectly ordered crystals, without zero-point energy, spin–orbit coupling, a Hubbard U or long-range dispersion forces. VASP gives the energies, forces and stresses, and our own optimiser moves the atoms and the cell, with the stress corrected for the finite cutoff. In our tests, runs on one structure settled in states up to 0.17 eV per atom apart, and volumes were up to 8% too small.", "caveats": ["This is the tetragonal Cd₃P₂, of the Zn₃P₂ type. It has also been described as cubic."]}, "values": {"volume_Å3_per_atom": 23.47, "density_g_per_cm3": 5.65, "formation_energy_eV_per_atom": 0.008, "band_gap_eV": 0.17, "least_direct_gap_eV": 0.17, "magnetic_order": "none"}, "structure": {"origin_choice": 2, "cell": {"a": 8.749, "c": 12.265}, "sites": [["Cd", "8g", 0.25, 0.0345, 0.131], ["Cd", "8g", 0.25, 0.5056, 0.3955], ["Cd", "8g", 0.25, 0.5328, 0.8542], ["P", "4c", 0.75, 0.25, 0.0044], ["P", "4d", 0.25, 0.25, 0.4908], ["P", "8f", 0.0062, 0.9938, 0.25]], "relaxed_in": "MS2", "starting_structure": "a calculated one from the Materials Project", "before_relaxation": {"space_group": "P4_2/nmc", "origin_choice": 2, "cell": {"a": 8.803, "c": 12.35}, "sites": [["Cd", "8g", 0.25, 0.0389, 0.1323], ["Cd", "8g", 0.25, 0.5069, 0.4002], ["Cd", "8g", 0.25, 0.5353, 0.8505], ["P", "4c", 0.75, 0.25, 0.0078], ["P", "4d", 0.25, 0.25, 0.4909], ["P", "8f", 0.0075, 0.9925, 0.25]]}}, "notes_on_the_results": {"notes": ["Relaxed Cd₃P₂: space group P4_2/nmc, 40 atoms in the primitive cell, 23.47 Å³ per atom, 5.65 g/cm³", "Neighbours: Cd1 has 4 P (1 at 2.55, 2 at 2.61 and 1 at 2.99 Å) and 3 Cd (1 at 3.26 and 2 at 3.30 Å) [CdP₄ tetrahedron, uneven bonds, angles 101 to 119°]. Cd2 has 4 P (2 at 2.52 and 2 at 2.78 Å) and 5 Cd (1 at 3.26, 2 at 3.30 and 2 at 3.37 Å) [CdP₄ tetrahedron, uneven bonds, angles 100 to 120°]. Cd3 has 4 P (1 at 2.57, 2 at 2.60 and 1 at 2.99 Å) [CdP₄ tetrahedron, uneven bonds, angles 100 to 119°]. P1 has 6 Cd (2 at 2.52, 2 at 2.57 and 2 at 2.99 Å). P2 has 6 Cd (2 at 2.52, 2 at 2.55 and 2 at 2.99 Å). P3 has 6 Cd (2 at 2.60, 2 at 2.61 and 2 at 2.78 Å).", "Formation energy: 0.008 eV per atom, from hcp Cd (space group P6_3/mmc) and black P (space group Cmce; measured enthalpies usually start from red P or else from white P, which lies higher).", "Magnetism: no moments survive from a start with parallel spins.", "Band gap (MS2): 0.17 eV, direct, at Γ."]}, "run_times": {"this_calculation": ["The learned potential PET-MAD, first guess at the structure, which DFT may not use (40 atoms): 13 s on 4 vCPUs (AMD EPYC).", "VASP, MS2 single point, 3 runs (40 atoms): from 7.5 min (8 k-points, spin-polarised, light settings) to 16 min (32 k-points) on 16 vCPUs, summing to 39 min.", "The learned potential PET-OMat, finite-difference Hessian to precondition DFT's relaxation (40 atoms): 10 s on 4 vCPUs (AMD EPYC).", "VASP, MS2 relaxation (40 atoms, 18 k-points, 3 steps): 16 min on 16 vCPUs (Intel Xeon).", "VASP, MS2 single point with band energies (40 atoms, 36 k-points, bands at 39 k-points): 69 min on 16 vCPUs (AMD EPYC).", "Together these used 33 vCPU-hours."]}}